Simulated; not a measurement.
{"formula": "ScZr4Zn", "space_group": "P4/mmm", "property": "Bader charges", "method": {"name": "r²SCAN, with Bader's analysis of an all-electron density by linearised augmented plane waves (LAPW), on the structure that was relaxed by PAW", "program": "The DFT code, after a first analysis in the DFT code", "known_error": "LAPW is used since a first analysis by PAW showed a very flat density between the atoms. There a small change of the density can create, remove or multiply the electrons outside the atoms, and the DFT code warns that even a small error or strain can change an atom's charge by over 1 e. We give no figure for LAPW's own error, and these values are for one functional, one volume and one k-mesh, and for its default basis. A larger basis can still change or remove a faint maximum."}, "notes": ["Sites are numbered by element in the order of the structure's list, and are given only where an element's atoms differ by 0.05 e or more.", "A Bader charge is not an oxidation state: in a salt it's usually smaller, and in an alloy it also counts how the atoms share the space.", "Our own script averages the atoms' charges, and gives any maximum of the density on a bond between two like atoms of a non-metal or metalloid to those atoms.", "Electrons between the atoms, as in an electride, count as an atom's unless the density has a maximum there."], "caution": "The crystal's structure or ground state is in some doubt; see the notes after the results.", "values": {"mean_charges_e": {"Sc": 0.99, "Zr": 0.11, "Zn": -1.22}, "charges_of_unlike_sites_e": {"Zr1": 0.59, "Zr2": -0.37}, "mean_basin_volumes_Å3": {"Sc": 15.7, "Zr": 23.6, "Zn": 21.2}, "electrons_outside_the_atoms_per_formula_unit": 0.22}, "structure": {"cell": {"a": 3.248, "c": 12.559}, "sites": [["Sc", "1a", 0, 0, 0], ["Zr", "2g", 0, 0, 0.3586], ["Zr", "2h", 0.5, 0.5, 0.1852], ["Zn", "1d", 0.5, 0.5, 0.5]], "relaxed_in": "r²SCAN", "starting_structure": "a calculated one from the Alexandria database"}, "ground_state": {"method": "r²SCAN", "program": "dft", "energy_above_hull_meV_per_atom": 72, "magnetic_order": "antiferromagnetic", "kind_of_order_is_decided_in_this_method": false}, "notes_on_the_results": {"notes": ["The density has maxima away from the nuclei, whose 0.22 electrons per formula unit belong to no atom.", "Those maxima are faint: on the way to a nearby nucleus the density falls by at most 0.035%. The charges of a formula unit's atoms add up to the electrons outside the atoms, and so depend on them too.", "A run by PAW on the same build, with a cutoff of 700 eV, has 0.23 electrons per formula unit outside the atoms, and the same charges within 0.01 e.", "The LAPW run was spin-polarised, and its cell of 6 atoms ended with an absolute magnetisation of 1.01 μB, for the first analysis's 0.98. Its warning lost_moment compares with the moments that it began with.", "The remaining notes are on the crystal's structure and ground state.", "The magnetic order is undecided, since the lowest states are too close to rank with confidence. DFT often gives a metal weak moments that the real one lacks, so this one's may not be real."]}, "run_times": {"this_property": ["r²SCAN single point with Bader charges (6 atoms, 676 k-points, spin-polarised): 2.6 min on 4 vCPUs (AMD EPYC).", "r²SCAN all-electron LAPW single point with Bader charges (6 atoms, 676 k-points, spin-polarised): 3.4 min on 4 vCPUs (Intel Xeon).", "r²SCAN single point with Bader charges (6 atoms, 676 k-points, spin-polarised, 700 eV cutoff): 2.2 min on 4 vCPUs (Intel Xeon).", "Together these used 33 vCPU-minutes."]}}